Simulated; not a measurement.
{"title": "SOCl₂ breaking its S–Cl bond, on bare NiO(100)", "sort": "an etchant's dissociation", "process": "chemical etching, by neutral molecules or atoms in a vacuum, with no ions, light or solvent", "equation": "the surface + SOCl₂(g) → Cl (on 1 Ni) + SOCl (on 2 Ni and 1 O), with the surface's Ni33–O81 parted", "notation": "A star marks an atom that is bound to the rest of the solid, a dot a dangling bond, and (g) one molecule or atom in the gas.", "surface": "bare NiO(100).", "molecules": ["SOCl₂, thionyl chloride"], "series": [{"series": "A molecule breaks one of its bonds on a bare surface (the surface: bare NiO(100))", "what_changes": "the etchant", "here": "SOCl₂"}, {"series": "A molecule breaks one of its bonds on a bare surface (the etchant: SOCl₂)", "what_changes": "the surface and its site", "here": "bare NiO(100)"}], "method": {"slab": "The slab was cut from the bulk crystal, with 3 planes, of which the lowest is held. Its (111) planes of Ni have opposed moments, and the lattice is cubic, at that state's relaxed volume. Its back is bare and relaxed. For this record DFT relaxed all but the 32 held atoms of the slab's 96 (Ni₄₈O₄₈), in a periodic cell of 11.74 by 11.74 Å at 90° (1.38 nm²) that is 22.5 Å high.", "dft": "Plane-wave PAW DFT, with a cutoff of 540 eV (around which the plane waves fade out), the Γ point alone, Gaussian smearing of 0.01 eV and a dipole correction. Each gas is one molecule in a box, at the same cutoff. Structures were converged on r²SCAN+rVV10's own forces, to 0.03 eV/Å unless a doubt says otherwise, by our optimiser, in which a learned potential only chooses the next point. Each energy is then a single point with a search for lower electronic states, magnetic ones included. The values in HSE06-D3(BJ), rev-vdW-DF2 and RPBE are such single points on r²SCAN+rVV10's structures, and not those methods' own minima or saddles. RPBE has no dispersion term, so can put a state that dispersion binds, as it does a large adsorbed molecule, far too high.", "search": "Paths were searched with the potential PET-MAD (PET-MAD-S 1.6, learned from r²SCAN without spin), with D3(BJ) added. From 1 choice of reacting atoms it relaxed 171 poses with the bonds half made, tried to climb from 23 of them to saddles, and drove the bonds from 16 other starts, and found 22 paths, repeats included. 6 of the lowest paths were then tried in DFT. The record gives one that runs downhill from the gas if there is one, and otherwise the lowest, preferring those without side reactions. Each saddle has a negative curvature in DFT, and was followed down on both sides. A lower path, or another reaction altogether, may exist. Any barrier between the gas and the path's start wasn't searched for in DFT. Beside those counts, a second search from 31 new starts, with another learned potential, offered DFT two further paths. The lowest product was sought from poses of the whole gas, and then by 645 relaxations in another learned potential, with the fragments set down at random sites or as in like cases' products. DFT relaxed 3 of the forms that those searches gave. The times that are listed leave out those searches' runs on the potentials.", "zero_point_terms": "They are harmonic, from the vibrations of 14 atoms at and around the reacting bonds, with all the others held.", "warnings": "The optimiser's points go through the program's interface for dynamics, which can warn of a trajectory's energy whenever the search jumps to an unrelated structure. A real change of electronic state at a given structure shows against its single point, and is then listed as a doubt."}, "known_errors": ["This sort of step hasn't been checked against measurements. Where 17 saddles from the same search were set against experiments, mostly for small molecules on silicon and metals, r²SCAN+rVV10's energy from the gas was off by 0.38 eV on average (70% of their mean size), and too low in 16.", "In a random 44 steps with a whole barrier, a harder search from another seed moved that by a mean 0.04 eV (3%), and lowered no highest saddle by over 0.05 eV, but in two it found only a barrier 0.3 or 0.5 eV (5 or 48%) higher. Of eight with a partial or stray path, it lowered one by 1.05 eV (75% of those barriers' mean). Of 11 with no barrier, it gave a saddle in one. ", "Energies are electronic ones, extrapolated to no smearing, with no zero-point, thermal or entropy terms and no spin–orbit coupling. They hold for this slab and coverage, and the slab's size wasn't varied for this case.", "The usual search tries only some starts, at nearby pairs of sites, so for a dissociation it can miss a much easier route, such as an attack from another side or by a farther atom."], "doubts": ["No Hubbard U is applied to Ni.", "Some of these results are doubtful; see the notes after them."], "reacting_bonds": {"mechanism_searched": "One S–Cl bond parts. The halves were drawn towards open atoms of the surface, but are free to end anywhere, or to part further.", "site_and_mechanism": "with Cl drawn to Ni and S to O", "bonds_to_break": ["Cl99–S97"], "pairs_that_the_search_drew_together": ["Ni65–Cl99", "O81–S97"]}, "outcome": "One saddle was found on the path. The lowest product found with no other bond of the gas parted, no halogen in an anion's site and no new bond between anions is another form of Cl (on 1 Ni) + SOCl (on 2 Ni and 1 O). DFT also met a lower product, in which Cl99 has taken O81's site, for a reaction energy of -2.93 eV in r²SCAN+rVV10.", "values": [{"quantity": "barrier, for a later part of the step", "definition": "The energy of the saddle less that of the path's start.", "eV": {"r²SCAN+rVV10": 0.71, "HSE06-D3(BJ)": 0.76, "rev-vdW-DF2": 0.47, "RPBE": 0.43}, "agreement": "The slab's 3 methods with dispersion span 0.29 eV, or 41% of r²SCAN+rVV10's value.", "zero_point_term_to_add_eV": {"r²SCAN+rVV10": -0.02}}, {"quantity": "saddle's energy from the gas, for a later part of the step", "definition": "The energy of the saddle less that of the reactants apart. It's negative where the saddle lies below the gas's level.", "eV": {"r²SCAN+rVV10": -1.38, "HSE06-D3(BJ)": -1.26, "rev-vdW-DF2": -1.49, "RPBE": -0.29}, "agreement": "The slab's 3 methods with dispersion agree on the sign, and span 0.23 eV, or 17% of r²SCAN+rVV10's value. RPBE, without dispersion, has the same sign as r²SCAN+rVV10.", "zero_point_term_to_add_eV": {"r²SCAN+rVV10": 0.02}}, {"quantity": "reverse barrier, for a part of the step", "definition": "The energy of the saddle less that of the path's end.", "eV": {"r²SCAN+rVV10": 0.17, "HSE06-D3(BJ)": 0.21, "rev-vdW-DF2": 0.09, "RPBE": 0.1}, "agreement": "The slab's 3 methods with dispersion span 0.12 eV, or 71% of r²SCAN+rVV10's value.", "zero_point_term_to_add_eV": {"r²SCAN+rVV10": 0.0}}, {"quantity": "reaction energy", "definition": "The energy of the path's end less that of the reactants apart. It's negative where the step releases energy. The product is the minimum in which this path ends, and may not be the lowest.", "eV": {"r²SCAN+rVV10": -1.55, "HSE06-D3(BJ)": -1.47, "rev-vdW-DF2": -1.58, "RPBE": -0.39}, "agreement": "The slab's 3 methods with dispersion agree on the sign, and span 0.11 eV, or 7% of r²SCAN+rVV10's value. RPBE, without dispersion, has the same sign as r²SCAN+rVV10.", "zero_point_term_to_add_eV": {"r²SCAN+rVV10": 0.03}}, {"quantity": "reaction energy to the lowest product found", "definition": "The energy of the same bond's splitting, to the lowest product of a separate search over sites and conformers, which a learned potential proposed and DFT relaxed. No path to that product was calculated. This case's series take this value. In it S97 is bonded to O98, O81 and Cl100; Cl99 is bonded to Ni65. The lowest product also has Ni33–O81 parted, which its energy includes.", "eV": {"r²SCAN+rVV10": -1.8, "HSE06-D3(BJ)": -1.72, "rev-vdW-DF2": -1.72, "RPBE": -0.47}, "agreement": "The slab's 3 methods with dispersion agree on the sign, and span 0.08 eV, or 4% of r²SCAN+rVV10's value. RPBE, without dispersion, has the same sign as r²SCAN+rVV10."}], "notes": ["The first search's path had its top at -1.38 eV from the reactants apart in r²SCAN+rVV10, and a saddle at which none of the step's bonds was clearly changing. So the search was repeated from another seed. That gave a path whose saddles and end reach -1.19 eV, and whose end, which may be no minimum or may have reacted further, lies at -1.80 eV. It was less sound or not clearly better, so this record gives the first. The first's end lies at -1.55 eV.", "HSE06-D3(BJ)'s values are less sure, since the program warned of the surface before the step, the path's start, the saddle and the path's end (dispersion reference change).", "D3's coefficients for Ni switch near these structures, by a step of about 0.08 eV for each such atom, so HSE06-D3(BJ)'s values, and any that build on them, are less sure."], "states": {"about": "All of these are r²SCAN+rVV10's, unless a key names another method. An atom's number is its place in the cell, and a bonded neighbour is any atom within about 1.3 times the sum of the covalent radii, which at a saddle can be a mere contact. Energies count from the surface before the step, with any arriving gas far away. An imaginary wavenumber is from DFT's curvature along a direction that the optimiser's model gave, so its size is a lower limit. Atoms' moments are Hirshfeld's. A slab's gap and edges are those of the whole thin slab at its k-points, surface states and underside included, so they aren't the material's own. Where a molecule has no bound empty level, its LUMO is a state of its box. The dipole is the whole cell's, and is positive where its positive end is on top.", "in_order": [{"state": "the surface before the step", "is": "a minimum", "bonded_neighbours_Å": {"Ni65": "O49 2.04, O93 2.07, O96 2.07, O84 2.08, O81 2.08", "O81": "Ni33 2.06, Ni73 2.07, Ni74 2.07, Ni66 2.08, Ni65 2.08"}, "bader_charges_e": {"Ni65": 1.25, "O81": -1.25}, "moments_muB": {"cell": 0.0, "Ni1": 1.6, "Ni2": 1.6, "Ni3": 1.6, "Ni4": 1.6}, "gap_eV": {"r²SCAN+rVV10": 1.88, "HSE06-D3(BJ)": 3.6}, "band_edges_from_the_vacuum_eV": {"r²SCAN+rVV10": {"highest_filled": -4.78, "lowest_empty": -2.9}, "HSE06-D3(BJ)": {"highest_filled": -5.6, "lowest_empty": -2.0}}, "dipole_e_Å": 0.0}, {"state": "the arriving gas", "is": "a molecule of SOCl₂", "lengths_Å": {"Cl99–S97": 2.09}, "bonded_neighbours_Å": {"S97": "O98 1.44, Cl99 2.09, Cl100 2.09", "Cl99": "S97 2.09"}, "bader_charges_e": {"S97": 1.76, "Cl99": -0.27}, "homo_lumo_gap_eV": {"r²SCAN+rVV10": 4.43, "HSE06-D3(BJ)": 5.38}}, {"state": "the adsorbed complex", "is": "a minimum off the path, the lowest that was found with the gas whole, which may lie at another site", "energy_eV": -1.75, "lengths_Å": {"Cl99–S97": 2.48, "S97–Ni73": 2.23, "Cl100–Ni69": 2.32}, "other_bonds_since_the_reactants": "Ni69–Cl100, Ni73–S97 and Ni74–O98 formed"}, {"state": "the path's start", "is": "a minimum", "energy_eV": -2.1, "lengths_Å": {"Cl99–S97": 2.48, "Ni65–Cl99": 2.33, "O81–S97": 1.59}, "bonded_neighbours_Å": {"Ni65": "O96 2.01, O93 2.10, O84 2.11, O49 2.14, Cl99 2.33", "O81": "S97 1.59, Ni73 2.18", "S97": "O98 1.47, O81 1.59, Cl100 2.48, Cl99 2.48", "Cl99": "Ni65 2.33, S97 2.48"}, "bader_charges_e": {"Ni65": 1.24, "O81": -1.32, "S97": 2.18, "Cl99": -0.5, "sum over the atoms from the gas": -0.11}, "moments_muB": {"cell": 0.0, "Ni1": 1.61, "Ni2": 1.61, "Ni10": -1.61, "Ni9": -1.61}, "gap_eV": {"r²SCAN+rVV10": 1.49, "HSE06-D3(BJ)": 3.26}, "dipole_e_Å": -0.63, "other_bonds_since_the_reactants": "Ni66–O98 and Ni74–Cl100 formed, and Ni33–O81 parted"}, {"state": "the saddle", "is": "a saddle", "energy_eV": -1.38, "lengths_Å": {"Cl99–S97": 5.57, "Ni65–Cl99": 4.6, "O81–S97": 1.56}, "imaginary_wavenumber_per_cm": 39, "bonded_neighbours_Å": {"Ni65": "O96 1.96, O49 2.03, O93 2.04, O84 2.08", "O81": "S97 1.56", "S97": "O98 1.46, O81 1.56, Cl100 2.23", "Cl99": "Ni77 2.36"}, "bader_charges_e": {"Ni65": 1.22, "O81": -1.34, "S97": 2.2, "Cl99": -0.67, "sum over the atoms from the gas": -0.09}, "moments_muB": {"cell": 0.0, "Ni2": 1.61, "Ni9": -1.61, "Ni10": -1.61, "Ni76": 1.61}, "gap_eV": {"r²SCAN+rVV10": 0.89, "HSE06-D3(BJ)": 2.15}, "dipole_e_Å": -0.6, "other_bonds_since_the_reactants": "Ni66–O98, Ni74–Cl100 and Ni77–Cl99 formed, and Ni33–O81 parted"}, {"state": "the path's end", "is": "a minimum", "energy_eV": -1.55, "lengths_Å": {"Cl99–S97": 4.73, "Ni65–Cl99": 6.2, "O81–S97": 1.57}, "bonded_neighbours_Å": {"Ni65": "O96 1.97, O49 2.03, O93 2.05, O84 2.06", "O81": "S97 1.57, Ni73 2.21", "S97": "O98 1.47, O81 1.57, Cl100 2.20", "Cl99": "Ni69 2.24"}, "bader_charges_e": {"Ni65": 1.22, "O81": -1.34, "S97": 2.19, "Cl99": -0.69, "sum over the atoms from the gas": -0.1}, "moments_muB": {"cell": 0.0, "Ni2": 1.61, "Ni9": -1.61, "Ni10": -1.61, "Ni67": -1.61}, "gap_eV": {"r²SCAN+rVV10": 1.16, "HSE06-D3(BJ)": 2.43}, "dipole_e_Å": -0.69, "other_bonds_since_the_reactants": "Ni66–O98, Ni69–Cl99 and Ni74–Cl100 formed, and Ni33–O81 parted"}]}, "structures": {"about": "Positions in Å of the reacting groups and the atoms that hold them, with the vacuum along +z. The minima and saddles are r²SCAN+rVV10's. The slab is periodic in its plane, so two bonded atoms may be printed a cell apart.", "the path's start": "O49 11.76 11.76 8.11; Ni65 11.61 11.62 10.25; Ni66 11.63 14.75 10.18; Ni69 5.87 11.73 10.10; Ni73 14.73 11.66 10.16; Ni74 14.78 14.77 10.25; Ni77 8.78 11.73 10.10; O81 13.26 13.12 10.84; O84 13.22 10.26 10.10; O93 10.24 13.20 10.08; O96 10.20 10.20 10.04; S97 12.93 13.45 12.36; O98 11.89 14.49 12.25; Cl99 11.46 11.46 12.56; Cl100 14.92 14.90 12.56", "the saddle": "O49 11.77 11.77 8.09; Ni65 11.59 11.63 10.12; Ni66 11.61 14.75 10.16; Ni69 5.98 11.73 10.25; Ni73 14.77 11.64 10.14; Ni74 14.78 14.75 10.19; Ni77 8.68 11.73 10.30; O81 13.20 13.08 10.80; O84 13.19 10.29 10.14; O93 10.26 13.18 10.11; O96 10.24 10.22 10.11; S97 12.90 13.41 12.30; O98 11.83 14.40 12.27; Cl99 7.60 11.73 12.39; Cl100 14.74 14.63 12.63", "the path's end": "O49 11.77 11.77 8.09; Ni65 11.63 11.63 10.11; Ni66 11.62 14.75 10.16; Ni69 5.86 11.72 10.30; Ni73 14.80 11.65 10.18; Ni74 14.77 14.76 10.17; Ni77 8.74 11.73 10.11; O81 13.22 13.06 10.81; O84 13.18 10.28 10.13; O93 10.27 13.17 10.10; O96 10.24 10.24 10.10; S97 12.94 13.43 12.31; O98 11.84 14.39 12.26; Cl99 5.60 11.69 12.52; Cl100 14.73 14.66 12.61"}, "notes_on_the_results": {"doubts": ["The program warned of the lowest product in HSE06-D3(BJ) (dispersion reference change).", "The path starts from an adduct, with O81–S97 formed already. No saddle was located for that, and any adsorption energy may be an adduct's.", "At the saddle none of the step's own bonds is clearly forming or breaking: each is either well beyond a bond's length or little changed by the unstable mode, in which Cl99 moves most. So it's either a very loose saddle or that of another motion on the way, such as a group's turning. Values that rest on it are this path's, and a better path may lie lower."]}, "run_times": ["search for the step's paths with the learned potential PET-MAD and D3(BJ), 2 runs (100 atoms): 1,618 to 2,620 s each on 16 vCPUs (AMD EPYC).", "starts for a second search with the learned potential PET-MAD and D3(BJ), 2 runs (100 atoms): 121 to 247 s each on 8 vCPUs (AMD EPYC, Intel Xeon).", "searches for saddles and their ends with a learned potential, and not DFT, 2 runs (100 atoms): 37 to 65 s each on one shared H100.", "single points on a second search's paths with the learned potential PET-MAD and D3(BJ), 2 runs (100 atoms): 52 to 86 s each on 4 vCPUs (AMD EPYC).", "r²SCAN+rVV10 relaxation, with the learned potential PET-MAD choosing the steps, 11 runs (96 to 100 atoms): 240 to 2,267 s each on 16 vCPUs (AMD EPYC, AMD EPYC 9755, Intel Xeon, Intel Xeon 6975P-C).", "r²SCAN+rVV10 single point, with a search for lower electronic states, 17 runs (96 to 100 atoms): 440 to 1,703 s each on 16 vCPUs (AMD EPYC, AMD EPYC 9755, Intel Xeon, Intel Xeon 6975P-C).", "r²SCAN+rVV10 relaxation of a molecule in the DFT code, with the learned potential PET-MAD choosing the steps (4 atoms): 26 s on 8 vCPUs (AMD EPYC).", "r²SCAN+rVV10 single point of a molecule in the DFT code, with a search for lower electronic states (4 atoms): 29 s on 8 vCPUs (AMD EPYC).", "r²SCAN+rVV10 search for saddles and their ends in the DFT code, with the learned potential PET-MAD choosing the steps, 2 runs (100 atoms): 14,715 to 16,387 s each on 16 vCPUs (Intel Xeon).", "rev-vdW-DF2 single point, with a search for lower electronic states, 2 runs (96 to 100 atoms): 199 to 547 s each on 16 vCPUs (AMD EPYC, Intel Xeon 6975P-C).", "RPBE single point, with a search for lower electronic states, 2 runs (96 to 100 atoms): 428 to 629 s each on 16 vCPUs (Intel Xeon, Intel Xeon 6975P-C).", "HSE06-D3(BJ) single point, with a search for lower electronic states (100 atoms): 22 s on one H100.", "rev-vdW-DF2 single point of a molecule in the DFT code, with a search for lower electronic states (4 atoms): 25 s on 8 vCPUs (AMD EPYC).", "RPBE single point of a molecule in the DFT code, with a search for lower electronic states (4 atoms): 14 s on 8 vCPUs (AMD EPYC).", "HSE06-D3(BJ) single point of a molecule in the DFT code, with a search for lower electronic states (4 atoms): 24 s on 8 vCPUs (AMD EPYC).", "HSE06-D3(BJ) single point, with a search for lower electronic states (96 atoms): 765 s on 16 vCPUs (AMD EPYC).", "rev-vdW-DF2 single points on 3 structures in the DFT code, with a search for lower electronic states, 2 runs (100 atoms): 1,371 to 1,568 s each on 16 vCPUs (AMD EPYC, Intel Xeon).", "RPBE single points on 3 structures in the DFT code, with a search for lower electronic states, 2 runs (100 atoms): 1,020 to 1,262 s each on 16 vCPUs (AMD EPYC, Intel Xeon 6975P-C).", "HSE06-D3(BJ) single points on 3 structures in the DFT code, with a search for lower electronic states, 2 runs (100 atoms): 71 to 76 s each on one H100.", "r²SCAN+rVV10 force constants by finite differences in the DFT code, 7 runs (96 to 100 atoms): 1,047 to 4,139 s each on 16 vCPUs (AMD EPYC, Intel Xeon, Intel Xeon Platinum 8259CL, Intel Xeon Platinum 8488C).", "r²SCAN+rVV10 force constants by finite differences in the DFT code (4 atoms): 85 s on 8 vCPUs (AMD EPYC)."]}